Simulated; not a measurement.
{"formula": "Zn2SnO4", "space_group": "P4_122", "property": "point defect", "of": {"defect": "Sb on Sn's site"}, "method": {"name": "DD-RSH-CAM supercell at one k-point, with the atoms relaxed from where r²SCAN left them after a search in PBEsol, and corrected for its size, with r²SCAN's changes of energy in a larger supercell of 280 atoms", "program": "VASP 6.6.1, with our DFT code for the band gap and the permittivities, and pydefect 0.10.1 for the correction", "known_error": "Seventeen donors' levels were 0.19 eV from measured ones on average, but the six deeper than 0.1 eV were 0.4 off and the worst 1.7; those tests had no larger supercell and no relaxation in the hybrid."}, "notes": ["Charges from +1 to −1 were calculated, in a supercell of 112 atoms whose images lie 12.2 Å apart. There, at one mean-value k-point, away from Γ, VASP relaxed twelve defect structures with PBEsol, and then, with r²SCAN, the best at each charge that the defect held. A relaxation stops, often at its first step in the second functional, once it is predicted to gain under 4 meV more in the first or 8 meV in the second, and that gain is counted. One that runs out of steps may have up to 50 meV left. The size correction (after Kumagai and Oba) uses a static permittivity of 11.0.", "Only the nearest neighbours are listed, so longer bonds may be left out.", "The remaining notes are on the crystal's structure and ground state.", "The gap of an oxide of Zn, Cd, In or tetravalent Sn in r²SCAN is often half the real one."], "caution": "Some of these results are doubtful; see the notes after them.", "structure": {"cell": {"a": 6.133, "c": 8.615}, "sites": [["Zn", "4a", 0, 0.2249, 0], ["Zn", "4c", 0.2538, 0.2538, 0.375], ["Sn", "4b", 0.5, 0.234, 0], ["O", "8d", 0.0102, 0.2554, 0.7561], ["O", "8d", 0.2574, 0.4776, 0.9901]], "relaxed_in": "r²SCAN", "starting_structure": "a calculated one from the Alexandria database"}, "values": {"host_band_gap_eV": 4.81, "stable_charges": [1, 0], "transition_levels": [{"charges": "+1/0", "above_valence_band_eV": 4.78, "below_conduction_band_eV": 0.03, "kind": "shallow donor"}]}, "ground_state": {"method": "r²SCAN", "program": "our DFT code", "energy_above_hull_meV_per_atom": 8, "magnetic_order": "none"}, "notes_on_the_results": {"notes": ["VASP then relaxed the perfect cell and two of the defect's structures in DD-RSH-CAM, on the same lattice. The perfect cell's atoms moved by up to 0.04 Å, which gained 0.48 eV, and the defect's structures were given the same moves beforehand. The valence-band top is the perfect cell's highest level, moved by r²SCAN's step from its k-point to the true top. The gap of 4.81 eV is DD-RSH-CAM's by our DFT code on r²SCAN's structure, plus the 0.08 eV by which relaxing widened it at the cell's k-point. These values leave out spin–orbit coupling, which hardly changes the ground state's gap. DD-RSH-CAM's share of exact exchange falls from 100% at short range to 24% at long range, which is the inverse of the crystal's electronic permittivity, and is half way between at 0.3 Å.", "With r²SCAN, VASP also relaxed the states that are stable or nearly so in a larger supercell, of 280 atoms whose images lie 16.2 Å apart, and corrected them likewise. That changed their energies by −0.02 eV at +1. DD-RSH-CAM wasn't run in that cell, and its energies at those charges are given the same changes.", "As the Fermi level rises through the gap, the defect's charge goes from +1 to 0. (+1/0) is shallow: no deeper state of its electron was found, and a hydrogen-like model with a calculated band mass of 0.25 free-electron masses binds it by roughly 0.028 eV. No negative state was found to be stable in the gap.", "Counting from the valence-band top, the study from r²SCAN's energies, in HSE06's gap of 3.3 eV, has (+1/0) shallow, about 0.028 eV from the conduction-band bottom by a hydrogen-like model.", "At a charge of +1, it has 6 O at 1.94 to 2.00 Å, where Sn had 6 O at 2.01 to 2.09 Å.", "In DD-RSH-CAM some of the charge is in a band at a charge of 0, so that state is left out.", "The defect's own relaxation in DD-RSH-CAM gained 0.02 eV at +1.", "At a charge of −1 the extra electrons spread widely from each of the search's usual starting structures that settled in PBEsol, whose conduction band lies too low. So four distorted starting structures were relaxed again at a k-point where that band lies 0.85 eV higher. The lowest structure that kept those electrons localised was relaxed in r²SCAN at the usual k-point, but gave no such state there. A DX centre isn't ruled out.", "These further numbers aren't settled. A state at a charge of 0 isn't counted, since some of the charge is in a band. If it is counted, then by DD-RSH-CAM's own states, at +1 and 0, (+1/0) lies 0.07 eV inside the conduction band. The energy of so spread an electron depends on the cell. At its one k-point, the perfect crystal's lowest empty level lies 0.67 eV above the conduction-band bottom, and the electron gains up to 0.40 eV by exchange with itself.", "A shallow level's depth isn't the hybrid's own, since the model takes its mass and permittivity from the study in r²SCAN. In our tests on nine oxides of Zn, Cd or main-group metals, DD-RSH-CAM's gap was always wider than the measured one, by 0.7 eV on average. So this gap may be too wide, and levels may lie nearer one edge or both than is given."]}, "run_times": {"this_property": ["Our DFT code, r²SCAN DFPT permittivity and Born charges with their ground state (28 atoms, 54 k-points, further k-points of its own for the field's response): 70 s on 16 vCPUs (AMD EPYC).", "Our DFT code, RPA@r²SCAN dielectric matrix at one q-point with its ground state (28 atoms, 2 k-points, 1,352 empty bands, 150 eV screening cutoff): 41 s on 16 vCPUs (AMD EPYC).", "Our DFT code, DD-RSH-CAM single point (28 atoms, 32 k-points): 1.7 min on 16 vCPUs (AMD EPYC).", "Our DFT code, DD-RSH-CAM's screened stand-in single point with band energies (28 atoms, 32 k-points, bands at 2 k-points): 2.4 min on 16 vCPUs (AMD EPYC).", "Our DFT code, HSE06 single point with band energies (28 atoms, 32 k-points, bands at 2 k-points): 2.3 min on 16 vCPUs (AMD EPYC).", "Our DFT code, r²SCAN single point with band energies (28 atoms, 64 k-points, bands at 4 k-points): 20 s on 4 vCPUs (AMD EPYC).", "Our DFT code, r²SCAN DFPT Γ-point phonons, permittivity and Born charges with their ground state (28 atoms, 54 k-points, further k-points of its own for the field's response): 2.7 min on 16 vCPUs (AMD EPYC).", "pydefect, finite-size charge corrections, 17 runs: 2 to 4 s each on 4 vCPUs, summing to 46 s.", "Its runs, timed or not, include those on the perfect crystal, and the semilocal search for the defect's structures."]}}